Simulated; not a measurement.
{"formula": "BaSr4S5", "space_group": "Immm", "property": "Seebeck coefficient against doping and temperature", "of": {"carriers": "holes"}, "method": {"name": "Boltzmann equation at a constant relaxation time, on r²SCAN's bands with spin–orbit coupling and without rVV10", "program": "The DFT code and BoltzTraP2 26.3.1", "known_error": "In our only tests with gaps over 1 eV in r²SCAN, on three oxides and TiCoSb, whose gaps reach 2.2 eV, it fell short of all 14 measured coefficients, typically by a third. Our checks add no k-points between the lines that a note describes, so a value can occasionally be off by several times what they show, above all where many bands cross near an edge, as in a supercell."}, "notes": ["Each mass is that of one parabolic band with as many holes and the same conductivity or Seebeck coefficient.", "The values without an axis are for grains of all orientations side by side.", "While one sign of carrier conducts, the coefficient depends on how the relaxation time changes with energy, and not on its length. The second set of values has scattering in proportion to the density of states, which in doped crystals missed measurements by more, nearly always falling short, and sometimes had the wrong sign.", "Doping only moves the Fermi level in the static crystal's bands, which is crude at 10²¹ per cm³. Phonon drag and polarons are left out, and whether the crystal can be so doped or so heated isn't calculated.", "The remaining notes are on the crystal's structure and ground state.", "The gap in r²SCAN+rVV10 is typically 20 to 30% too narrow, by our tests."], "caution": "Some of these results are doubtful; see the notes after them.", "values": {"net_doping_per_cm3": [1e+18, 1e+19, 1e+20, 1e+21], "seebeck_coefficient_microvolt_per_K": {"300 K": [564, 368, 196, 92], "600 K": [700, 502, 311, 143], "900 K": [761, 563, 366, 181]}, "seebeck_coefficient_with_scattering_by_density_of_states_microvolt_per_K": {"300 K": [469, 275, 109, 50], "600 K": [595, 398, 210, 80], "900 K": [669, 471, 278, 112]}, "seebeck_coefficient_by_axis_microvolt_per_K": {"a": {"300 K": [560, 364, 186, 79], "600 K": [687, 489, 298, 140], "900 K": [757, 559, 364, 185]}, "b": {"300 K": [568, 374, 209, 102], "600 K": [716, 518, 326, 148], "900 K": [768, 570, 373, 182]}, "c": {"300 K": [559, 362, 181, 76], "600 K": [678, 481, 289, 131], "900 K": [745, 547, 351, 172]}}, "conductivity_over_relaxation_time_1e18_per_ohm_m_s": {"300 K": [0.028, 0.28, 2.6, 23], "600 K": [0.024, 0.24, 2.4, 22], "900 K": [0.021, 0.21, 2.1, 19]}, "conductivity_over_relaxation_time_by_axis_1e18_per_ohm_m_s": {"a": {"300 K": [0.022, 0.22, 2.1, 15], "600 K": [0.017, 0.17, 1.7, 14], "900 K": [0.014, 0.14, 1.4, 13]}, "b": {"300 K": [0.04, 0.39, 3.7, 42], "600 K": [0.038, 0.38, 3.8, 38], "900 K": [0.035, 0.35, 3.5, 33]}, "c": {"300 K": [0.022, 0.22, 2.1, 14], "600 K": [0.017, 0.17, 1.6, 13], "900 K": [0.013, 0.13, 1.3, 11]}}, "fermi_level_below_the_valence_band_top_eV": {"300 K": [-0.09, -0.03, 0.04, 0.16], "600 K": [-0.27, -0.15, -0.02, 0.14], "900 K": [-0.47, -0.29, -0.11, 0.1]}, "conductivity_mass_in_electron_masses": {"300 K": [1.0, 1.0, 1.1, 1.2], "600 K": [1.2, 1.2, 1.2, 1.3], "900 K": [1.4, 1.4, 1.4, 1.5]}, "seebeck_mass_in_electron_masses": {"300 K": [1.7, 1.8, 2.0, 3.3], "600 K": [2.5, 2.5, 2.6, 2.8], "900 K": [2.6, 2.6, 2.7, 2.7]}, "highest_power_factor_over_relaxation_time_1e10_W_per_m_K2_s": {"300 K": 20, "600 K": 44, "900 K": 62}, "doping_at_that_power_factor_per_cm3": {"300 K": 9e+20, "600 K": 9e+20, "900 K": 1e+21}, "seebeck_coefficient_at_that_power_factor_microvolt_per_K": {"300 K": 100, "600 K": 151, "900 K": 181}, "gap_of_these_bands_eV": 2.74}, "structure": {"cell": {"a": 4.301, "b": 6.108, "c": 21.57}, "sites": [["Ba", "2a", 0, 0, 0], ["Sr", "4i", 0, 0, 0.2023], ["Sr", "4i", 0, 0, 0.3983], ["S", "2d", 0.5, 0, 0.5], ["S", "4j", 0.5, 0, 0.106], ["S", "4j", 0.5, 0, 0.3007]], "relaxed_in": "r²SCAN+rVV10", "starting_structure": "a calculated one from the Alexandria database"}, "ground_state": {"method": "r²SCAN+rVV10", "program": "dft", "energy_above_hull_meV_per_atom": 14, "magnetic_order": "none"}, "notes_on_the_results": {"notes": ["The bands have a gap of 2.74 eV, against a gap of 2.78 eV without spin–orbit coupling.", "Within 0.3 eV of their top, the valence bands have maxima at Γ (one valley), at Γ (one valley, 0.01 eV lower), at Γ (one valley, 0.12 eV lower), at the zone-boundary point k = (0.5, 0, 0.5) (one valley, 0.14 eV lower) and further off at other points. Here k is in the reciprocal axes of the conventional cell. Valleys with a barrier of under 15 meV between them count as one. Where two bands cross, the interpolation can make the crossing look like a valley.", "The sums count the calculated bands' states within 1.2 eV of the band edges, with BoltzTraP2's limit on the Fermi function's argument (fd._FD_XMAX) set to 60. For the second set, our script finds the mean squared velocity at each energy in bins of 0.005 meV, on up to eight randomly shifted k-meshes.", "BoltzTraP2 interpolated the bands from 384 k-points that symmetry leaves distinct, and misses further points near the edges by about 1 meV. The crystal's lattice planes lie up to 10.8 Å apart, so each k-point near a band edge was put on a line of 16 across the zone, at right angles to those planes. As a check, the sums were repeated with lines of half as many, and with a Fourier series that is smoother from one line to the next, each time with other random shifts. That changes the given tables of Seebeck coefficients and conductivities by 4% or less, with a coefficient's size taken as at least 86 μV/K and at most 500.", "The highest power factor is sought among the dopings of 10¹⁷ to 10²¹ per cm³ that give the coefficient the carriers' own sign, and leave the Fermi level within 0.5 eV of the gap. At 900 K it is still rising at one of those limits."]}, "run_times": {"this_property": ["r²SCAN single point, 2 runs (10 atoms): 11 s (36 k-points) and 14 s (200 k-points) on 4 vCPUs (AMD EPYC).", "r²SCAN single point with band energies, 2 runs (10 atoms, 36 k-points): 10 s (bands at 13 k-points) and 21 s (bands at 60 k-points) on 4 vCPUs (AMD EPYC).", "r²SCAN+SOC single point with band energies, 3 runs (10 atoms, 36 k-points): from 12 s (bands at 38 k-points) to 31 s (bands at 114 k-points) on 16 vCPUs, summing to 58 s.", "r²SCAN+SOC single point with band energies (10 atoms, 36 k-points, bands at 238 k-points): 4.0 min on 16 vCPUs (Intel Xeon).", "BoltzTraP2, band interpolation and Boltzmann transport, 3 runs (10 atoms, 16 bands): from 22 s (264 irreducible k-points) to 25 s (384 irreducible k-points) on 4 vCPUs (AMD EPYC), summing to 69 s.", "BoltzTraP2, band interpolation and search for valleys (10 atoms, 16 bands, 152 irreducible k-points): 3 s on 4 vCPUs (Intel Xeon).", "Together these used 87 vCPU-minutes."]}}